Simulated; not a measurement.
{"formula": "Hf2Pd2GaBi", "space_group": "I-42d", "property": "refractive index and optical absorption", "method": {"name": "r²SCAN by independent particles, moved to HSE06's gap, without excitons, local fields, phonons or spin–orbit coupling", "program": "dft", "known_error": "In our tests on 54 crystals with direct gaps over 1.2 eV, it missed the refractive index measured below the gap by 3% on average, while Abbe numbers were about a quarter too high, and absorption near the edge was often only half the measured."}, "notes": ["If p, d or f levels of Bi form a band edge, spin–orbit coupling mixes them, which can brighten a weak or forbidden transition, though not one that parity forbids.", "The onsets share the error of HSE06's gap. In our tests on nine compounds of Pd, Pt or Ir without moments, none an oxide, fluoride or chloride, HSE06 missed the measured gap by 0.3 eV on average, either way.", "The remaining notes are on the crystal's structure and ground state.", "Without spin–orbit coupling, the gap in r²SCAN of a compound of Pb, Bi or Po can be far wider than the real one, as it is in PbTe and Bi₂Te₃."], "structure": {"cell": {"a": 6.305, "c": 12.529}, "sites": [["Hf", "8c", 0, 0, 0.2428], ["Pd", "8d", 0.2382, 0.25, 0.125], ["Ga", "4a", 0, 0, 0], ["Bi", "4b", 0, 0, 0.5]], "relaxed_in": "r²SCAN", "starting_structure": "a calculated one from the Open Quantum Materials Database"}, "values": {"refractive_index_at_long_wavelengths": 4.43, "electronic_permittivity": 19.6, "refractive_index_at_589_nm": 5.12, "refractive_index_at_589_nm_by_polarisation": {"across c": 4.98, "along c": 5.4}, "birefringence_at_long_wavelengths": 0.025, "birefringence_at_589_nm": 0.42, "abbe_number": null, "onset_of_direct_absorption_at_1_per_μm_eV": 1.11, "onset_above_band_gap_eV": 0.62, "onset_of_direct_absorption_at_10_per_μm_eV": 1.47, "direct_absorption_at_589_nm_per_μm": 43, "efficiency_of_an_ideal_solar_cell_0.5_μm_thick_by_direct_absorption_percent": 9.1}, "ground_state": {"method": "r²SCAN", "program": "dft", "energy_above_hull_meV_per_atom": 11, "magnetic_order": "none"}, "notes_on_the_results": {"notes": ["Every transition is moved up by 0.08 eV, which makes the least direct gap 0.49 eV, as in HSE06. That is also its band gap.", "The transition across r²SCAN's least direct gap, at Γ, is forbidden or nearly so: its Kane energy 2|p|²/m is under 0.01 eV. The first transition at that point whose mean Kane energy is 1 eV or more lies 1.31 eV higher.", "Direct absorption that is under 1 per μm, but can still matter in a thick piece, begins at the least direct gap of 0.49 eV.", "The polarisations' onsets lie close together: their spread, from where one reaches 1 per μm to where all do, is 0.05 eV.", "Up to 7 eV, the mean ε₂, smoothed by 0.1 eV, has peaks of 24 at 2.5 eV and 24 at 3.3 eV.", "Light of 589 nm lies above the direct gap, so the index there is the real part of a complex one, which we haven't tested and which can change fast with the wavelength. The mean index doesn't rise from 656 nm to 486, where it is 5.17 and 4.45, so it has no Abbe number.", "Sunlight (AM1.5G) offers 66.8 mA/cm² above the band gap of 0.49 eV, of which a film 500 nm thick on a mirror, with no reflection at its front, absorbs 43.8. With only the radiative loss of a perfect absorber with that gap, a film's efficiency would be 9.1%."]}, "run_times": {"this_property": ["HSE06 single point with band energies (12 atoms, 75 k-points, bands at 2 k-points): 55 s on 16 vCPUs (AMD EPYC).", "r²SCAN single point with independent-particle optics (12 atoms, 147 k-points, 204 bands, k·p interpolation between the k-points): 2.3 min on 4 vCPUs (AMD EPYC).", "r²SCAN single point with independent-particle optics (12 atoms, 147 k-points, 1 k-point for the optics, 56 empty bands): 49 s on 4 vCPUs (AMD EPYC).", "Together these used 27 vCPU-minutes."]}}